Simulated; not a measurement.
{"formula": "Co2Sn3Te3", "space_group": "R-3", "property": "orbital make-up of the electronic states", "method": {"name": "r²SCAN, with Löwdin's projections of the states", "program": "our DFT code", "known_error": "In our tests on 61 crystals, our DFT code and VASP agreed within 0.05 eV on a centre and 1 point on a share nine times in ten, but another choice of orbitals often changes a share by 10 to 60% of itself, and typically moves a centre by 0.1 eV, or by 0.3 for an early metal's d and 0.7 for a metal's p."}, "notes": ["Our DFT code projects the states on free atoms' orbitals, made orthogonal by Löwdin's method, and our own script averages over energy, so counts and shares are approximate.", "A shell's centre is the mean energy of the middle 80% of its filled states, over all its element's atoms, and its marks are the means around their 10% and 90% points. Its count includes its share of the bonds, so a formally empty shell has one too.", "Energies are from the valence-band top, and states are counted down to −12 eV, or −17 for Sn 5s, Sn 5p, Te 5s and Te 5p. A shell may have gaps between its marks, so its centre is a mean and needn't be a level. Weight in a distant band can pull a mark far out, and the centre too.", "The shares of the highest filled and the lowest empty state are means over any states that are degenerate with them. Those within 0.3 eV can differ, since a flatter band nearby can outweigh that state.", "The rest of the states lies in shells that aren't named, such as most elements' outer s, or in no orbital, as between the atoms. Most metals' empty p shells aren't projected on, so their neighbours' counts and shares take in part of that weight.", "These states are calculated without spin–orbit coupling, which would split Sn 5p and Te 5p."], "caution": "The crystal's structure or ground state is in some doubt; see the notes after the results.", "values": {"filled_shells": {"Co 3d": {"electrons_per_atom": 8.0, "centre_eV": -1.46, "lower_mark_eV": -3.1, "upper_mark_eV": -0.7}, "Sn 5s": {"electrons_per_atom": 1.6, "centre_eV": -6.85, "lower_mark_eV": -9.4, "upper_mark_eV": -2.8}, "Sn 5p": {"electrons_per_atom": 2.4, "centre_eV": -3.05, "lower_mark_eV": null, "upper_mark_eV": -0.8}, "Te 5s": {"electrons_per_atom": 1.8, "centre_eV": -11.53, "lower_mark_eV": -12.7, "upper_mark_eV": -7.1}, "Te 5p": {"electrons_per_atom": 4.2, "centre_eV": -3.2, "lower_mark_eV": -6.3, "upper_mark_eV": -0.9}}, "shares_within_0.3_eV_of_the_valence_band_top_percent": {"Co 3d": 37, "Te 5p": 33, "Sn 5p": 24, "Sn 5s": 2, "Te 5s": 1, "the rest": 3}, "shares_within_0.3_eV_of_the_conduction_band_bottom_percent": {"Co 3d": 51, "Te 5p": 16, "Sn 5p": 14, "Sn 5s": 11, "Te 5s": 5, "the rest": 3}, "shares_of_the_highest_filled_state_percent": {"Te 5p": 43, "Sn 5p": 34, "Co 3d": 16, "the rest": 7}, "shares_of_the_lowest_empty_state_percent": {"Co 3d": 60, "Sn 5s": 13, "Sn 5p": 9, "Te 5s": 8, "Te 5p": 7, "the rest": 3}}, "structure": {"cell": {"a": 12.929, "c": 15.806}, "sites": [["Co", "6c", 0, 0, 0.2478], ["Co", "18f", 0.0007, 0.4986, 0.7538], ["Sn", "18f", 0.0047, 0.1635, 0.661], ["Sn", "18f", 0.0508, 0.2687, 0.9483], ["Te", "18f", 0.0115, 0.8376, 0.8341], ["Te", "18f", 0.0558, 0.4505, 0.1049]], "relaxed_in": "r²SCAN", "starting_structure": "a calculated one from the Materials Project"}, "ground_state": {"method": "r²SCAN", "program": "our DFT code", "energy_above_hull_meV_per_atom": 0, "magnetic_order": "none"}, "notes_on_the_results": {"notes": ["Part of Sn 5p lies far down, among the s bands, which pull its lower mark down to −8.8 eV, so that isn't given as a value.", "The remaining notes are on the crystal's structure and ground state.", "Without spin–orbit coupling, a narrow gap in r²SCAN of a compound of Sb, Te, Hg or Tl can be too wide as well as too narrow."]}, "run_times": {"this_property": ["Our DFT code, r²SCAN single point with density of states (32 atoms, 4×4×4 k-mesh, 6×6×6 k-mesh for the density of states): 2.3 min on 16 vCPUs (AMD EPYC)."]}}